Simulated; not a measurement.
{"formula": "Na4Y3CrS8", "space_group": "R-3m", "property": "refractive index and optical absorption", "method": {"name": "r²SCAN by independent particles, moved to HSE06's gap, without excitons, local fields, phonons or spin–orbit coupling", "program": "dft", "known_error": "We have no test on magnets, and in our tests on 54 other crystals with direct gaps over 1.2 eV, it missed the refractive index measured below the gap by 3% on average."}, "notes": ["In a magnet one shift for all transitions is crude, and those within an ion's own shell, which colour many such crystals, are missing.", "HSE06 can open a false gap in a magnetic chalcogenide, pnictide or intermetallic compound of V, Cr, Fe, Co or Ni that is really a metal, or make a real gap far too wide: in one of our tests three times the measured one.", "The onsets share the error of HSE06's gap. In our tests on 44 magnetic insulators of 3d metals, HSE06 missed the measured gap, mostly an edge of absorption, by 0.7 eV on average, and was usually too wide.", "The remaining notes are on the crystal's structure and ground state.", "r²SCAN can choose the wrong magnetic order, or give one to a crystal that really has none."], "caution": "Some of these results are doubtful; see the notes after them.", "values": {"refractive_index_at_long_wavelengths": 2.29, "electronic_permittivity": 5.23, "refractive_index_at_589_nm": 2.45, "refractive_index_at_589_nm_by_polarisation": {"across c": 2.51, "along c": 2.31}, "birefringence_at_long_wavelengths": 0.138, "birefringence_at_589_nm": 0.194, "abbe_number": null, "onset_of_direct_absorption_at_1_per_μm_eV": 2.64, "onset_above_band_gap_eV": 0.36, "onset_of_direct_absorption_at_10_per_μm_eV": 3.08, "direct_absorption_at_589_nm_per_μm": 0, "efficiency_of_an_ideal_solar_cell_0.5_μm_thick_by_direct_absorption_percent": 9.5}, "structure": {"cell": {"a": 7.757, "c": 19.83}, "sites": [["Na", "3a", 0, 0, 0], ["Na", "9e", 0.5, 0, 0], ["Y", "9d", 0.5, 0, 0.5], ["Cr", "3b", 0, 0, 0.5], ["S", "6c", 0, 0, 0.2438], ["S", "18h", 0.1553, 0.8447, 0.573]], "relaxed_in": "r²SCAN", "starting_structure": "a calculated one from the Alexandria database"}, "ground_state": {"method": "r²SCAN", "program": "dft", "energy_above_hull_meV_per_atom": 49, "magnetic_order": "antiferromagnetic"}, "notes_on_the_results": {"notes": ["Every transition is moved up by 0.66 eV, which makes the least direct gap 2.43 eV, as in HSE06. The band gap in HSE06 is 2.28 eV, and without phonons nothing is absorbed between the two. The calculated cell, of 32 atoms, is nearly 8 copies of a smaller one, whose bands it folds together, so the least direct gap here may be an indirect gap of that smaller cell.", "The transition across r²SCAN's least direct gap is weak: its Kane energy 2|p|²/m is 0.07 eV, as a mean over polarisations (0.08 across c and 0.07 along c). That is summed over the 2 transitions within about 0.03 eV of the lowest. The first transition at that point whose mean Kane energy is 1 eV or more lies 1.49 eV higher.", "Some polarisation reaches 1 per μm at 2.59 eV, and at 2.70 eV all of them do, a spread of 0.11 eV. By axis, it is first reached at 2.63 eV across c and 2.70 eV along c.", "Up to 9 eV, the mean ε₂, smoothed by 0.1 eV, has peaks of 1.6 at 3.2 eV, 7.2 at 4.4 eV and 7.2 at 7.2 eV.", "The mean index rises by 0.1907 from 656 to 486 nm, for an Abbe number of 7.6, which doesn't count, since the crystal absorbs at or near those wavelengths.", "Sunlight (AM1.5G) offers 9.2 mA/cm² above the band gap of 2.28 eV, of which a film 500 nm thick on a mirror, with no reflection at its front, absorbs 5.2 by direct transitions. With only the radiative loss of a perfect absorber with that gap, a film's efficiency would be 9.5%.", "The order of its spins splits polarisations that the given structure makes alike, so the spread of the onsets is unsure, and the birefringence may owe something to that order.", "The remaining notes are on the crystal's structure and ground state.", "Without a U, the gap in r²SCAN of a compound with moments on an open d shell can be several times too narrow."]}, "run_times": {"this_property": ["HSE06 single point with band energies (32 atoms, 12 k-points, bands at 6 k-points, spin-polarised): 1.9 min on 32 vCPUs (Intel Xeon).", "r²SCAN single point with independent-particle optics (32 atoms, 64 k-points, 301 bands, k·p interpolation between the k-points, spin-polarised): 5.4 min on 16 vCPUs (Intel Xeon).", "r²SCAN single point with independent-particle optics (32 atoms, 64 k-points, 1 k-point for the optics, 92 empty bands, spin-polarised): 2.4 min on 16 vCPUs (Intel Xeon).", "Together these used 3.1 vCPU-hours."]}}